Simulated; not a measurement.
{"material": "amorphous Hf₈₄Nb₁₆ oxide", "family": "optical oxide films and glasses", "design": {"base": "Hf", "second": "Nb", "second_percent": 16, "third": null, "third_percent": 0, "fourth": null, "fourth_percent": 0}, "nominal_atomic_percent": {"Hf": 27.27, "Nb": 5.19, "O": 67.53}, "method": "One cell of this glass, which learned potentials quenched from the melt and DFT then relaxed. One cell's values scatter about the glass's. Springs kept the hot anions from pairing. So fast a quench leaves more disorder than a real glass has, and the composition may really crystallise or unmix. VASP then calculated the cells in r²SCAN+rVV10 at one k-point, without spin. A cell counts as relaxed if no force is over 0.15 eV/Å. A learned potential proposes how the ions follow a strain or a field, and directions in which it slides are pinned. That can leave one cell's modulus a fifth too high. The moduli are Voigt's averages, an upper bound. Neighbours are counted within 1.32 times the cation's usual distance to its three nearest anions, and their means are over the cations. The mean bond length averages each kind of bond's median. The formation energy is from the elements' crystals and molecules, whose runs had their own cutoff and k-meshes, with no correction. The electrons' responses are plain r²SCAN's. The spectrum is of independent electrons on a finer mesh, with the empty bands raised by HSE06's shift. Tauc's line is fitted where α is 30,000 to 200,000 per cm, and no gap is given where it ends well below the cells' lowest transitions. The index is at 633 nm, from ε∞ in a finite field, with that spectrum's dispersion.", "check_against_measurements": {"summary": "Against measurements on dense films and bulk glasses of oxides and oxynitrides, this method's mean error, and its root-mean-square error in a change, were: density 1% low and 5% (45 cases); Young's modulus 18% low and 21% (29 cases); index 1% high and 3% (34 cases); dielectric constant κ 3% low and 37% (76 cases); Tauc gap 13% low and 23% (31 cases, and 1 with no value). Over amorphous materials of all sorts, they were 1% high and 2% for 50 bond lengths, and 1% high and 13% for 53 coordination numbers. No formation energy or thermal conductivity was compared.", "properties": {"density": {"bar": "met", "least_change_taken_as_resolved": "12%"}, "Young's modulus": {"bar": "missed, with an error in a change of 21% (23% among films), against a bar of 11% and 64% for predicting no change", "least_change_taken_as_resolved": "26%"}, "refractive index": {"bar": "missed, with an error in a change of 4.1% among films, against a bar of 3.5% and 19% for predicting no change", "least_change_taken_as_resolved": "7%"}, "dielectric constant κ": {"bar": "missed, with an error in a change of 37% (45% among films), against a bar of 15% and 90% for predicting no change", "least_change_taken_as_resolved": "57%"}, "Tauc gap": {"bar": "missed, with an error in a change of 23%, against a bar of 9% and 39% for predicting no change", "least_change_taken_as_resolved": "26%"}, "mean bond length": {"bar": "missed, with an error in a change of 2.7% among films, against a bar of 2% and 22% for predicting no change", "least_change_taken_as_resolved": "4%"}, "mean coordination number": {"bar": "missed, with an error in a change of 13% (15% among films), against a bar of 10% and 69% for predicting no change", "least_change_taken_as_resolved": "17%"}}}, "atoms_in_the_cell": {"Hf": 28, "Nb": 4, "O": 66}, "density_g_per_cm3": 8.617, "youngs_modulus_gpa": 125.567, "mean_coordination": 6.094, "mean_bond_length_angstrom": 2.085, "formation_energy_ev_per_atom": -3.582, "static_dielectric_constant": 19.707, "refractive_index": 2.108, "tauc_gap_ev": 4.525, "bulk_modulus_gpa": 128.39, "shear_modulus_gpa": 46.959, "electronic_dielectric_constant": 4.299, "hse06_gap_between_levels_at_gamma_ev": 4.366, "failures": [], "structure_from_the_learned_potential": {"cubic_cell_side_angstrom": 10.768, "positions_angstrom": {"Hf": [[2.162, 5.69, 5.199], [2.113, 2.26, 1.436], [9.112, 8.324, 10.173], [3.147, 2.131, 8.438], [7.344, 4.637, 0.668], [1.807, 7.763, 10.415], [7.476, 4.497, 3.931], [3.457, 9.609, 1.739], [10.438, 5.044, 3.137], [1.687, 8.922, 4.796], [6.452, 10.766, 9.585], [6.756, 9.585, 2.08], [5.172, 7.423, 4.102], [3.01, 1.958, 4.817], [4.957, 4.429, 6.301], [9.27, 0.411, 7.711], [0.987, 0.153, 9.694], [9.797, 2.219, 1.649], [10.671, 9.746, 2.156], [6.308, 3.031, 8.822], [5.317, 2.225, 1.655], [8.275, 5.638, 8.43], [3.142, 5.625, 1.859], [2.842, 5.404, 8.796], [8.965, 1.455, 4.581], [3.74, 9.753, 7.097], [8.995, 7.717, 3.938], [0.328, 7.992, 7.404]], "Nb": [[0.317, 3.274, 7.126], [6.735, 8.589, 7.006], [6.131, 1.069, 5.184], [5.489, 7.661, 10.013]], "O": [[7.889, 4.073, 9.575], [8.175, 2.709, 0.883], [5.597, 10.419, 6.283], [9.376, 3.17, 3.513], [10.457, 9.193, 4.147], [1.25, 6.57, 8.649], [7.113, 0.292, 3.606], [10.401, 6.944, 2.754], [3.667, 0.897, 1.572], [0.055, 1.605, 8.482], [8.747, 9.076, 2.059], [10.101, 1.881, 6.14], [4.955, 9.282, 3.176], [9.797, 4.491, 7.678], [6.734, 4.517, 7.407], [0.418, 0.749, 0.914], [7.242, 8.968, 10.621], [2.296, 8.519, 6.748], [2.221, 1.892, 10.18], [5.229, 9.355, 8.646], [7.59, 1.461, 8.745], [0.694, 4.306, 5.535], [7.037, 7.817, 3.325], [0.996, 8.999, 9.0], [0.021, 8.349, 0.551], [4.804, 6.184, 2.64], [7.699, 9.778, 8.157], [6.018, 5.535, 4.943], [2.658, 0.166, 8.255], [7.309, 2.727, 4.934], [6.673, 7.159, 8.335], [5.004, 1.342, 9.04], [8.015, 8.1, 5.826], [0.424, 3.629, 1.549], [5.841, 6.05, 0.019], [2.393, 9.741, 0.046], [2.408, 5.563, 10.753], [9.688, 10.319, 9.645], [3.748, 7.309, 9.387], [8.514, 5.153, 2.198], [3.61, 3.545, 1.657], [9.373, 7.453, 8.329], [2.928, 10.596, 5.346], [10.396, 9.787, 6.844], [3.457, 5.749, 6.798], [7.929, 0.536, 6.041], [5.055, 2.326, 6.37], [5.762, 3.265, 10.749], [3.498, 4.015, 4.89], [6.325, 3.799, 2.453], [2.171, 2.242, 6.613], [0.654, 7.121, 5.54], [1.727, 5.299, 3.226], [1.685, 3.809, 8.432], [8.461, 6.348, 10.396], [9.741, 0.648, 2.936], [1.82, 9.732, 2.907], [3.026, 7.445, 4.351], [6.311, 0.504, 0.872], [5.08, 8.796, 0.716], [4.344, 3.9, 8.392], [1.721, 1.951, 3.393], [2.733, 7.62, 1.466], [9.006, 5.726, 4.59], [4.858, 1.641, 3.824], [5.099, 8.062, 6.125]]}}, "structure_relaxed_by_dft": {"cubic_cell_side_angstrom": 10.738, "positions_angstrom": {"Hf": [[2.145, 5.706, 5.177], [2.098, 2.25, 1.438], [9.044, 8.328, 10.308], [3.138, 2.123, 8.427], [7.196, 4.634, 0.682], [1.858, 7.731, 10.377], [7.472, 4.458, 3.915], [3.458, 9.565, 1.761], [10.378, 5.034, 2.958], [1.637, 8.938, 4.798], [6.428, 0.013, 9.492], [6.763, 9.631, 2.08], [5.214, 7.452, 4.083], [2.981, 1.971, 4.804], [4.954, 4.461, 6.266], [9.269, 0.396, 7.65], [1.014, 0.118, 9.67], [9.723, 2.169, 1.576], [10.616, 9.683, 2.133], [6.301, 3.033, 8.773], [5.308, 2.186, 1.66], [8.237, 5.657, 8.453], [3.189, 5.619, 1.874], [2.888, 5.392, 8.779], [8.979, 1.463, 4.54], [3.711, 9.696, 7.071], [9.083, 7.587, 4.206], [0.313, 7.94, 7.432]], "Nb": [[0.319, 3.276, 7.191], [6.69, 8.531, 7.026], [6.125, 1.088, 5.181], [5.496, 7.62, 10.028]], "O": [[7.834, 4.086, 9.594], [8.045, 2.664, 0.926], [5.568, 10.394, 6.255], [9.362, 3.159, 3.425], [10.352, 9.204, 4.121], [1.282, 6.527, 8.613], [7.09, 0.389, 3.499], [10.271, 6.98, 2.714], [3.64, 0.891, 1.619], [0.08, 1.582, 8.476], [8.702, 9.219, 1.595], [10.06, 1.905, 6.145], [4.975, 9.29, 3.208], [9.763, 4.49, 7.741], [6.738, 4.538, 7.386], [0.424, 0.698, 0.903], [7.105, 8.947, 10.415], [2.289, 8.43, 6.705], [2.235, 1.854, 10.176], [5.2, 9.321, 8.596], [7.596, 1.477, 8.664], [0.762, 4.327, 5.665], [7.197, 7.953, 3.438], [1.077, 8.967, 8.947], [0.104, 8.318, 0.538], [4.874, 6.201, 2.633], [7.669, 9.78, 8.048], [6.052, 5.55, 4.922], [2.652, 0.166, 8.216], [7.334, 2.718, 4.939], [6.606, 7.11, 8.341], [4.996, 1.342, 8.948], [8.053, 7.84, 6.03], [0.377, 3.605, 1.456], [5.628, 5.943, 0.028], [2.473, 9.707, 0.031], [2.457, 5.561, 10.736], [9.67, 10.238, 9.559], [3.751, 7.336, 9.332], [8.417, 5.16, 2.173], [3.589, 3.532, 1.674], [9.384, 7.416, 8.452], [2.886, 10.576, 5.338], [10.417, 9.746, 6.784], [3.457, 5.755, 6.771], [7.937, 0.462, 5.937], [5.093, 2.357, 6.339], [5.689, 3.212, 10.702], [3.494, 4.045, 4.851], [6.257, 3.778, 2.479], [2.187, 2.243, 6.611], [0.532, 7.152, 5.477], [1.688, 5.307, 3.2], [1.705, 3.79, 8.479], [8.26, 6.386, 10.442], [9.701, 0.632, 2.895], [1.796, 9.673, 2.898], [3.027, 7.447, 4.334], [6.226, 0.47, 0.808], [5.095, 8.684, 0.818], [4.351, 3.895, 8.336], [1.665, 1.968, 3.404], [2.739, 7.59, 1.49], [9.089, 5.575, 4.579], [4.823, 1.632, 3.844], [5.082, 8.036, 6.092]]}}, "run_times": ["melt and quench on the learned potential PET-MAD-S 1.6 (with VASP's single points, to correct its pressure), 6 runs (98 to 102 atoms): 9,328 to 10,134 s each on 4 vCPUs (AMD EPYC).", "r²SCAN+rVV10 relaxation in VASP, 6 runs (98 to 102 atoms): 496 to 1,177 s each on 16 vCPUs (AMD EPYC).", "r²SCAN response to a field in VASP, 4 runs (98 to 102 atoms): 1,554 to 3,325 s each on 16 vCPUs (AMD EPYC).", "r²SCAN+rVV10 force constants in VASP, 4 runs (98 to 102 atoms): 588 to 1,152 s each on 16 vCPUs (AMD EPYC).", "r²SCAN+rVV10 elastic constants in VASP, 6 runs (98 to 102 atoms): 1,010 to 1,857 s each on 16 vCPUs (AMD EPYC, Intel Xeon).", "HSE06 levels in VASP, 4 runs (98 to 102 atoms): 216 to 366 s each on 16 vCPUs (AMD EPYC, Intel Xeon).", "r²SCAN optical spectrum in VASP, 4 runs (98 to 102 atoms): 672 to 1,211 s each on 16 vCPUs (AMD EPYC, Intel Xeon)."]}